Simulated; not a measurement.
{"material": "amorphous Zr₅₄La₄₆ oxynitride with 11% N", "nominal_atomic_percent": {"La": 17.18, "N": 6.89, "O": 55.76, "Zr": 20.17}, "how_its_cells_were_made": "The learned potential PET-MAD-S 1.6 cooled 6 melts of about 100 atoms (starting temperature 4100 to 4300 K) at 89 to 95 K/ps, with its pressure corrected to DFT's, to 45% of their starting temperature, and then to 300 K in a few ps. VASP, in r²SCAN+rVV10 without spin, then relaxed each glass's atoms and volume at 0 K. Springs kept the hot anions from pairing. So fast a quench leaves more disorder than a real glass has, and the composition may really crystallise or unmix.", "cell": "Number 4 of 6. One cell's values scatter about the glass's.", "atoms_in_the_cell": {"La": 17, "N": 7, "O": 55, "Zr": 20}, "structure": {"method": "A learned potential's quench, last relaxed in r²SCAN+rVV10 by our DFT code.", "cubic_cell_side_angstrom": 11.343, "positions_angstrom": {"La": [[2.43, 0.96, 3.84], [4.56, 6.62, 0.23], [1.27, 6.53, 2.19], [4.6, 2.79, 0.54], [6.24, 0.05, 5.53], [1.26, 4.61, 9.51], [0.88, 4.08, 5.76], [1.62, 7.61, 5.61], [4.04, 4.47, 3.76], [8.54, 9.19, 4.05], [7.07, 6.22, 2.22], [6.61, 6.17, 5.81], [6.0, 10.64, 1.43], [0.69, 2.56, 1.35], [8.54, 1.15, 11.04], [8.23, 8.48, 11.16], [7.72, 3.2, 6.4]], "N": [[2.89, 6.28, 9.66], [7.88, 1.74, 4.34], [9.73, 11.0, 8.31], [6.1, 10.41, 7.89], [1.12, 0.2, 1.74], [3.56, 0.95, 8.33], [4.04, 9.23, 5.77]], "O": [[7.0, 8.27, 6.66], [7.45, 4.51, 4.27], [6.47, 2.24, 10.1], [8.23, 6.98, 4.04], [8.9, 8.22, 8.87], [8.75, 3.47, 11.22], [8.82, 2.7, 8.57], [10.72, 8.53, 6.49], [2.73, 8.08, 0.42], [5.35, 3.84, 5.81], [3.25, 2.52, 2.41], [5.27, 6.84, 3.78], [3.24, 5.4, 1.67], [1.76, 10.23, 10.64], [2.5, 8.31, 3.29], [6.01, 4.1, 2.06], [5.24, 4.62, 10.36], [7.59, 5.83, 11.05], [2.33, 2.64, 10.82], [2.79, 2.92, 5.29], [3.84, 10.41, 2.54], [3.99, 0.69, 5.67], [6.03, 1.74, 7.36], [5.3, 7.47, 9.31], [9.91, 3.57, 5.13], [9.12, 5.83, 6.46], [0.57, 3.1, 7.89], [9.13, 4.53, 2.34], [3.19, 9.2, 8.29], [1.02, 11.01, 7.99], [0.3, 8.96, 1.91], [8.46, 10.03, 1.93], [11.2, 6.33, 4.15], [1.44, 10.49, 5.5], [8.55, 10.47, 6.0], [10.57, 1.27, 6.2], [6.19, 8.22, 1.09], [4.24, 0.49, 10.91], [4.54, 6.64, 6.85], [9.78, 1.47, 2.04], [6.77, 1.53, 1.46], [10.22, 5.64, 9.57], [7.01, 10.78, 10.5], [0.3, 4.83, 0.56], [0.68, 6.08, 7.27], [9.43, 7.03, 1.16], [6.24, 9.83, 3.77], [6.65, 4.88, 8.07], [2.28, 5.69, 4.56], [10.41, 10.87, 4.08], [0.32, 8.25, 9.3], [0.5, 2.46, 3.69], [9.99, 10.39, 11.25], [0.05, 1.15, 10.06], [3.32, 4.0, 8.0]], "Zr": [[2.13, 9.76, 1.53], [7.65, 2.96, 2.68], [9.67, 5.29, 0.23], [4.44, 8.73, 3.88], [5.56, 0.61, 9.17], [2.25, 8.2, 9.76], [5.11, 8.54, 7.59], [4.13, 2.57, 6.8], [10.88, 10.56, 6.32], [4.52, 5.53, 8.54], [10.57, 10.68, 1.91], [9.48, 5.38, 4.3], [8.07, 9.73, 7.81], [10.52, 1.73, 8.25], [11.13, 10.24, 9.62], [10.0, 1.62, 4.22], [2.9, 10.75, 6.93], [10.21, 6.83, 7.86], [2.36, 0.81, 9.98], [7.22, 4.17, 9.86]]}}, "density": {"method": "The volume that VASP's r²SCAN+rVV10 gave after the learned potential's quench.", "known_error": "It was 4% from the measured density (root mean square) in 45 oxide glasses and dense films.", "g_per_cm3": 5.88}, "thermal_conductivity": {"method": "Calculated by the harmonic theory of Allen and Feldman, in r²SCAN+rVV10 without spin, by our plane-wave PAW DFT code. That relaxed the cell's atoms again at its volume, to 0.003 eV/Å, and found its force constants by perturbation theory, at 500 eV and Γ. They were interpolated to 4×4×4 wavevectors, with the long-ranged forces of the Born charges. A mode's diffusivity sums its couplings to the others by the heat flux, and we gave that sum's delta function a Gaussian's standard deviation of 0.97 meV, which is four spacings of the lower half of the modes. The modes have Bose–Einstein statistics, and the structure is frozen at every temperature. Anharmonicity, the long free paths of sound waves, any electrons' heat and a film's interfaces are left out.", "known_error": "It usually reads low, and it failed its check on films. For about 55 bulk oxide glasses at room temperature, it gave a median 0.8 of the measured value, and 0.65 to 1.1 for eight in ten. About a quarter of those were measured as diffusivities, which we multiplied by our own heat capacities. For 19 oxide and nitride films the median was 0.8 too, but that range was 0.5 to 1.6, and it predicted the changes between one laboratory's films no better than assuming none. In–Zn and In–Ga–Zn oxides read 0.45 to 0.75, and no oxide of Hf or Zr could be checked. Other temperatures are nearly unchecked, and the cold values can be much lower still, as Si₃N₄'s was at 100 K.", "at_300_k_w_per_m_k": 0.828, "along_x_y_and_z_at_300_k_w_per_m_k": [0.811, 0.854, 0.819], "by_temperature_w_per_m_k": {"100 K": 0.433, "150 K": 0.593, "200 K": 0.703, "250 K": 0.777, "300 K": 0.828, "400 K": 0.889, "500 K": 0.921, "600 K": 0.94}}, "dielectric_response": {"method": "Perturbation theory in r²SCAN+rVV10 by our DFT code, on a shifted 2×2×2 mesh, with the ions' part from the harmonic modes at Γ. One soft mode can dominate that part in a cell.", "known_error": "These weren't themselves checked against measurements. In 356 oxide cells both constants were a median 2% above those of a method in VASP, whose static constant erred by about 25% against measured oxides. That one was 1.6 to 1.8 times too high for five of nine films with much La or Zr, and only 0.4 to 0.6 of the four highest measured constants, those of Nb₂O₅, SrTa₂O₆, LaLuO₃ and a bismuth borate.", "electronic_dielectric_constant": 4.76, "static_dielectric_constant": 24.2, "mean_born_charges_e": {"La": 4.25, "N": -3.29, "O": -2.66, "Zr": 4.84}}, "run_times": ["r²SCAN+rVV10 relaxation, perturbation theory with a field and Allen–Feldman sums in our DFT code (99 atoms): 626 s on 16 vCPUs (AMD EPYC)."]}